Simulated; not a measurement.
{"formula": "Nd2NiMnO6", "space_group": "P2_1/c", "property": "band gap", "method": {"name": "HSE06, without phonons or spin–orbit coupling", "program": "our DFT code", "known_error": "In our tests on 44 magnetic insulators of 3d metals, HSE06 missed the measured gap, mostly an edge of absorption, by 0.7 eV on average, and was usually too wide."}, "notes": ["The least direct gap is taken within one spin.", "Real 4f levels can lie within the gap, and absorb light below it.", "Excitations within a partly filled d shell can absorb light far below this gap.", "Coordinates of k are in the reciprocal axes of the conventional cell.", "The remaining notes are on the crystal's structure and ground state.", "Nd is calculated as trivalent, with its 4f electrons held in the core, so their moment and levels are left out. Its PAW file is pslibrary's, regenerated with an added f projector that was set by agreement with VASP.", "r²SCAN+U can choose the wrong magnetic order, or give one to a crystal that really has none."], "structure": {"cell": {"a": 5.414, "b": 5.501, "c": 9.401, "beta": 125.2}, "sites": [["Nd", "4e", 0.2392, 0.0467, 0.7495], ["Ni", "2a", 0, 0, 0], ["Mn", "2d", 0.5, 0, 0.5], ["O", "4e", 0.1792, 0.2037, 0.4586], ["O", "4e", 0.2549, 0.7202, 0.457], ["O", "4e", 0.3373, 0.0168, 0.2586]], "relaxed_in": "r²SCAN+U (U = 2.4 eV on Ni and 1.7 eV on Mn)", "starting_structure": "a calculated one from the Materials Project"}, "values": {"band_gap_eV": 2.86, "gap_type": "indirect", "valence_top_at": "zone-boundary point k = (0.5, 0, −1)", "conduction_bottom_at": "zone-boundary point k = (0.5, 0.5, −0.5)", "least_direct_gap_eV": 3.36, "least_direct_gap_at": "zone-boundary point k = (0, 0.5, 0.5)", "sizes_of_the_largest_moments_within_atomic_spheres_μB": {"Mn": 2.72, "Ni": 1.67}}, "ground_state": {"method": "r²SCAN+U", "program": "our DFT code", "energy_above_hull_meV_per_atom": 0, "band_gap_eV": 1.94, "magnetic_order_without_4f_moments": "ferromagnetic"}, "notes_on_the_results": {"notes": ["Both edges belong to the majority spin."]}, "run_times": {"this_property": ["Our DFT code, HSE06 single point with band energies (20 atoms, 36 k-points, bands at 10 k-points, spin-polarised): 13 min on 16 vCPUs (AMD EPYC)."]}}